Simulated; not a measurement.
{"formula": "TiPd8", "space_group": "I4/mmm", "property": "orbital make-up of the electronic states", "method": {"name": "r²SCAN, with Löwdin's projections of the states", "program": "our DFT code", "known_error": "In our tests on 61 crystals, our DFT code and VASP agreed within 0.05 eV on a centre and 1 point on a share nine times in ten, but another choice of orbitals often changes a share by 10 to 60% of itself, and typically moves a centre by 0.1 eV, or by 0.3 for an early metal's d and 0.7 for a metal's p."}, "notes": ["Our DFT code projects the states on free atoms' orbitals, made orthogonal by Löwdin's method, and our own script averages over energy, so counts and shares are approximate.", "A shell's centre is the mean energy of the middle 80% of its filled states, over all its element's atoms, and its marks are the means around their 10% and 90% points. Its count includes its share of the bonds, so a formally empty shell has one too.", "Energies are from the Fermi level, and states are counted down to −12 eV, or −17 for Ti 3d. A shell may have gaps between its marks, so its centre is a mean and needn't be a level. Weight in a distant band can pull a mark far out, and the centre too.", "Densities of states are of both spins, and are converged to about 5%, except beside narrow peaks and in dips. Those at the Fermi level are averaged over about 0.1 eV, so beside a steep edge they take in its tail.", "The rest of the states lies in shells that aren't named, such as most elements' outer s, or in no orbital, as between the atoms. Most metals' empty p shells aren't projected on, so their neighbours' counts and shares take in part of that weight."], "structure": {"cell": {"a": 8.285, "c": 3.889}, "sites": [["Ti", "2a", 0, 0, 0], ["Pd", "8h", 0.3366, 0.3366, 0], ["Pd", "8i", 0.3294, 0, 0]], "relaxed_in": "r²SCAN", "starting_structure": "a calculated one from the Alexandria database"}, "values": {"filled_shells": {"Ti 3d": {"electrons_per_atom": 2.6, "centre_eV": -2.59, "lower_mark_eV": -4.7, "upper_mark_eV": -0.7}, "Pd 4d": {"electrons_per_atom": 9.3, "centre_eV": -2.74, "lower_mark_eV": -4.7, "upper_mark_eV": -0.7}}, "states_at_the_fermi_level_per_eV_per_atom": 0.9, "mean_states_per_eV_per_atom_in_ranges_from_the_fermi_level": {"−1.5 to 0 eV": 1.51, "−0.3 to 0 eV": 1.25, "0 to 0.3 eV": 0.58, "0 to 1.5 eV": 0.61}, "shares_at_the_fermi_level_percent": {"Pd 4d": 85, "Ti 3d": 5, "the rest": 10}, "states_at_the_fermi_level_per_eV_per_atom_of_its_element": {"Ti 3d": 0.41, "Pd 4d": 0.86}}, "ground_state": {"method": "r²SCAN", "program": "our DFT code", "energy_above_hull_meV_per_atom": 0, "magnetic_order": "none"}, "notes_on_the_results": {"notes": ["Within 1.5 eV of the Fermi level the density of states, per eV and atom and averaged over about 0.1 eV, is highest (2.04) at −1.00 eV. Within 1.5 eV of the Fermi level it is lowest (0.36) at +0.95 eV."]}, "run_times": {"this_property": ["Our DFT code, r²SCAN single point with density of states (9 atoms, 10×10×10 k-mesh, 19×19×19 k-mesh for the density of states): 31 s on 16 vCPUs (AMD EPYC)."]}}